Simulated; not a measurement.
{"formula": "CdCON2H4Cl2", "space_group": "P-1", "property": "point defect", "of": {"defect": "O on Cl's site", "site": ["Cl", "2i", 0.19, 0.695, 0.9894]}, "method": {"name": "r²SCAN+rVV10 supercell at one k-point, searched from several starting structures in PBEsol, corrected for its size, and set against HSE06's band edges", "program": "VASP 6.6.1, with our DFT code for the band edges and the permittivity, and pydefect 0.10.1 for the correction"}, "notes": ["Only the nearest neighbours are listed, so longer bonds may be left out.", "The remaining notes are on the crystal's structure and ground state.", "The gap in r²SCAN+rVV10 is typically 20 to 30% too narrow, by our tests."], "caution": "Some of these results are doubtful; see the notes after them.", "structure": {"cell": {"a": 3.739, "b": 8.072, "c": 9.648, "alpha": 76.63, "beta": 85.81, "gamma": 83.45}, "sites": [["Cd", "2i", 0.2633, 0.3823, 0.1828], ["C", "2i", 0.3221, 0.9713, 0.3135], ["O", "2i", 0.2145, 0.1228, 0.3245], ["N", "2i", 0.2288, 0.8386, 0.4151], ["N", "2i", 0.4802, 0.0613, 0.8011], ["H", "2i", 0.0828, 0.8579, 0.5041], ["H", "2i", 0.3343, 0.7182, 0.4134], ["H", "2i", 0.3727, 0.182, 0.801], ["H", "2i", 0.3698, 0.964, 0.8697], ["Cl", "2i", 0.19, 0.695, 0.9894], ["Cl", "2i", 0.2933, 0.5015, 0.6816]], "relaxed_in": "r²SCAN+rVV10", "starting_structure": "a measured one from the Crystallography Open Database"}, "values": {"stable_charges": null, "transition_levels": null, "formation_energy_with_fermi_level_at_valence_band_top_eV": null, "formation_energy_with_fermi_level_in_mid_gap_eV": null}, "ground_state": {"method": "r²SCAN+rVV10", "program": "our DFT code", "energy_above_hull_meV_per_atom": 11, "magnetic_order": "none"}, "notes_on_the_results": {"notes": ["Charges from +1 to −1 were calculated, in a supercell of 88 atoms whose images lie 10.4 Å apart. There, at one mean-value k-point, away from Γ, VASP relaxed ten defect structures with PBEsol, and then, with r²SCAN+rVV10, the best at each charge that the defect held. A relaxation stops, often at its first step in the second functional, once it is predicted to gain under 4 meV more in the first or 8 meV in the second, and that gain is counted. One that runs out of steps may have up to 50 meV left. The size correction (after Kumagai and Oba) uses a static permittivity of 4.6 to 6.9 by axis. Of two sites it is on the one that is lowest at a charge of −1, by 0.58 eV in PBEsol. Its other charges were started only there, and on another site its levels may differ.", "The band edges are HSE06's, by our DFT code, 5.3 eV apart. Aligned by the mean electrostatic potential, HSE06's valence-band top lies 0.66 eV below r²SCAN+rVV10's, and its conduction-band bottom 0.32 eV above r²SCAN+rVV10's, whose gap is 4.28 eV with the supercell's settings. Unless it is said below, a deep level stays put while those edges move, so its depth changes by that edge's shift.", "The defect's levels aren't settled, since at a charge of +1 a run didn't finish or didn't settle.", "The study goes on without counting those runs of the defect, so none of the numbers below is settled. As the Fermi level rises through the gap, the defect's charge goes from 0 to −1. (0/−1) lies 1.76 eV above the valence-band top and 3.50 eV below the conduction-band bottom. A missing state could only deepen the acceptor level.", "At a charge of −1, it has 1 H at 1.90 Å and 3 Cd at 2.18 Å, where Cl had 1 H at 2.36 Å and 3 Cd at 2.65 to 2.77 Å, and lies 0.6 Å off the site, and 3 H atoms have moved 0.6 to 0.8 Å towards the defect's site. At a charge of 0, with one unpaired electron and 90% of the atoms' spin on one O, it has 3 Cd at 2.29 to 2.35 Å and 1 H at 2.49 Å, where Cl had 1 H at 2.36 Å and 3 Cd at 2.65 to 2.77 Å, and lies 0.7 Å off the site.", "Formation energy, not settled: 1.74 eV with the Fermi level in mid-gap (2.61 eV at the valence-band top and −0.89 eV at the conduction-band bottom), with chemical potentials, counted from the elements at 0 K, of −2.28 eV for O and −1.72 eV for Cl, in equilibrium with elemental C, solid CdCO₃ from the Materials Project, solid NH₄Cl from the Materials Project, solid Cd(NH₃)₂Cl₂ from the Materials Project and solid NH₄CdCl₃ from the Materials Project. By these energies the crystal can't form from Cl₂, H₂, N₂ and O₂ at 1000 K and 1 bar (−1.20 eV for Cl, −0.71 eV for H, −1.03 eV for N and −1.10 eV for O), so, of the growths that its competing phases allow, the one that needs the least of those gases is taken, whether or not it is the best. Where the energy is below zero, the defect would form until it had moved the Fermi level. These energies put the crystal 8 meV per atom above its competing phases of other formulas, which is within the functional's error, so it is taken as level with them, which narrows the chemical potentials' range or fixes them.", "At a charge of 0 the defect can capture an electron from the conduction-band bottom, which frees 3.50 eV. Its luminescence isn't settled, since its levels aren't, so these numbers are only for information. The atoms then move, by 5.4 amu^½ Å in mass-weighted distance, and give 1.12 eV to phonons, so the emission peaks at 2.38 eV. Of that relaxation, 0.32 eV is the correction for the cell's size, mostly for the ions' polarisation beyond it. The motion and its forces are only those within the cell. By the forces that set off that motion, the phonons' mean energy is 43 meV, and so the Huang–Rhys factor is 26. That makes the band 0.52 eV wide at half its height in the cold, and 0.63 eV at 300 K. The two states' parabolas cross 1.3 eV up, which is the classical barrier to capture without light. Any error in HSE06's gap passes into these energies.", "At a charge of +1 at least one starting structure didn't settle, or rearranged the whole cell, and is left out."], "on_the_method": {"known_error": "This sort of defect wasn't checked systematically, but donors' levels deeper than 0.1 eV were 0.4 eV from measured ones on average, and anion vacancies' 0.6 eV; formation energies were 0.5 eV off for Schottky and Frenkel pairs, nearly all in halides, and a like calculation of neutral oxygen vacancies was 0.8 eV off."}}, "run_times": {"this_property": ["Our DFT code, r²SCAN single point (22 atoms, 36 k-points): 17 s on 4 vCPUs (AMD EPYC).", "Our DFT code, r²SCAN single point (22 atoms, 144 k-points): 12 s on 16 vCPUs (AMD EPYC).", "Our DFT code, r²SCAN single point with band energies, 2 runs (22 atoms, 36 k-points): 7 s (bands at 29 k-points) and 14 s (bands at 131 k-points) on 16 vCPUs (AMD EPYC).", "Our DFT code, HSE06 single point with band energies (22 atoms, 20 k-points, bands at 2 k-points): 46 s on 16 vCPUs (AMD EPYC).", "Our DFT code, r²SCAN single point with band energies (22 atoms, 96 k-points, bands at 4 k-points): 9 s on 16 vCPUs (AMD EPYC).", "Our DFT code, r²SCAN DFPT Γ-point phonons, permittivity and Born charges with their ground state (22 atoms, 36 k-points, further k-points of its own for the field's response): 41 s on 16 vCPUs (AMD EPYC).", "pydefect, finite-size charge corrections, 10 runs: 2 to 3 s each on 4 vCPUs, summing to 26 s.", "Its runs, timed or not, include those on the perfect crystal, and any on an element, but not those behind its hull of competing phases."]}}